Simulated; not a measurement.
{"formula": "Ba2ZnGe2O7", "space_group": "P-42_1m", "property": "infrared spectrum", "method": {"name": "r²SCAN, from the harmonic vibrations at Γ and the Born charges", "program": "dft", "known_error": "In our tests of r²SCAN on 200 measured infrared and Raman lines of 41 crystals, half of the frequencies were within 1.6% and nine in ten within 7%, soft ones worst, but no intensity was compared with a measurement."}, "notes": ["By symmetry, the optical modes are 10A1 + 7B1, seen in Raman spectra alone; 10B2 + 18E, seen in both Raman and infrared spectra; and 6A2, seen in neither.", "Only a few kinds of bond are examined in naming a mode's motion, so it may also stretch others.", "The lines are at their harmonic, transverse frequencies. Stability away from Γ wasn't calculated. Intensities are areas, averaged over directions and for a mole of the formula as it's written. A relative one has the largest as 100, and is null where symmetry forbids the line. Brackets give the direction of the field that is absorbed. Only the main shares of the kinetic energy are given.", "The remaining notes are on the crystal's structure and ground state.", "The gap in r²SCAN is typically 20 to 30% too narrow, by our tests."], "caution": "Some of these results are doubtful; see the notes after them.", "values": {"infrared_active_lines": 28, "strongest_line_cm-1": 307, "its_intensity_km_per_mol": 1449, "total_intensity_km_per_mol": 6190, "highest_polar_longitudinal_frequency_cm-1": 847, "lines": [{"frequency_cm-1": 54, "symmetry": "B1", "relative_intensity": null, "raman_active": true, "kinetic_energy": "Ba 94%"}, {"frequency_cm-1": 67, "symmetry": "E (⊥ c)", "relative_intensity": 0, "raman_active": true, "kinetic_energy": "Ba 60%, O 22%"}, {"frequency_cm-1": 89, "symmetry": "A2", "relative_intensity": null, "raman_active": false, "kinetic_energy": "Ba 90%"}, {"frequency_cm-1": 91, "symmetry": "A1", "relative_intensity": null, "raman_active": true, "kinetic_energy": "Ba 97%"}, {"frequency_cm-1": 92, "symmetry": "E (⊥ c)", "relative_intensity": 4, "raman_active": true, "kinetic_energy": "Ba 65%, Ge 18%"}, {"frequency_cm-1": 103, "symmetry": "E (⊥ c)", "relative_intensity": 5, "raman_active": true, "kinetic_energy": "Ba 42%, O 22%, Zn 19%"}, {"frequency_cm-1": 106, "symmetry": "A1", "relative_intensity": null, "raman_active": true, "kinetic_energy": "Ba 83%"}, {"frequency_cm-1": 112, "symmetry": "E (⊥ c)", "relative_intensity": 0, "raman_active": true, "kinetic_energy": "Ba 40%, Ge 32%, Zn 17%"}, {"frequency_cm-1": 115, "symmetry": "B1", "relative_intensity": null, "raman_active": true, "kinetic_energy": "Zn 78%, O 20%"}, {"frequency_cm-1": 125, "symmetry": "B2 (∥ c)", "relative_intensity": 6, "raman_active": true, "kinetic_energy": "Zn 47%, Ba 42%"}, {"frequency_cm-1": 126, "symmetry": "A2", "relative_intensity": null, "raman_active": false, "kinetic_energy": "O 51%, Ge 42%", "motion": "turns Ge₂O₇ groups"}, {"frequency_cm-1": 131, "symmetry": "B1", "relative_intensity": null, "raman_active": true, "kinetic_energy": "O 46%, Ge 46%", "motion": "turns Ge₂O₇ groups"}, {"frequency_cm-1": 148, "symmetry": "B2 (∥ c)", "relative_intensity": 0, "raman_active": true, "kinetic_energy": "Ba 72%, Zn 19%"}, {"frequency_cm-1": 150, "symmetry": "A1", "relative_intensity": null, "raman_active": true, "kinetic_energy": "Ge 61%, O 35%", "motion": "shifts Ge₂O₇ groups"}, {"frequency_cm-1": 153, "symmetry": "E (⊥ c)", "relative_intensity": 0, "raman_active": true, "kinetic_energy": "O 62%, Ba 18%"}, {"frequency_cm-1": 161, "symmetry": "E (⊥ c)", "relative_intensity": 7, "raman_active": true, "kinetic_energy": "Ge 41%, O 39%, Ba 19%", "motion": "turns Ge₂O₇ groups"}, {"frequency_cm-1": 168, "symmetry": "B2 (∥ c)", "relative_intensity": 14, "raman_active": true, "kinetic_energy": "Ba 36%, Ge 33%, O 19%"}, {"frequency_cm-1": 179, "symmetry": "E (⊥ c)", "relative_intensity": 9, "raman_active": true, "kinetic_energy": "O 52%, Zn 32%"}, {"frequency_cm-1": 206, "symmetry": "A1", "relative_intensity": null, "raman_active": true, "kinetic_energy": "O 50%, Ge 34%, Ba 15%", "motion": "bends Ge₂O₇ groups"}, {"frequency_cm-1": 211, "symmetry": "E (⊥ c)", "relative_intensity": 12, "raman_active": true, "kinetic_energy": "Zn 60%, O 22%"}, {"frequency_cm-1": 211, "symmetry": "A2", "relative_intensity": null, "raman_active": false, "kinetic_energy": "O 97%", "motion": "bends Ge₂O₇ groups"}, {"frequency_cm-1": 227, "symmetry": "B2 (∥ c)", "relative_intensity": 0, "raman_active": true, "kinetic_energy": "Ge 52%, O 47%", "motion": "bends Ge₂O₇ groups"}, {"frequency_cm-1": 232, "symmetry": "B1", "relative_intensity": null, "raman_active": true, "kinetic_energy": "O 98%", "motion": "bends Ge₂O₇ groups"}, {"frequency_cm-1": 242, "symmetry": "A1", "relative_intensity": null, "raman_active": true, "kinetic_energy": "O 99%", "motion": "bends Ge₂O₇ groups"}, {"frequency_cm-1": 252, "symmetry": "E (⊥ c)", "relative_intensity": 2, "raman_active": true, "kinetic_energy": "O 85%", "motion": "bends Ge₂O₇ groups"}, {"frequency_cm-1": 269, "symmetry": "E (⊥ c)", "relative_intensity": 5, "raman_active": true, "kinetic_energy": "O 78%, Zn 15%", "motion": "bends Ge₂O₇ groups"}, {"frequency_cm-1": 278, "symmetry": "B2 (∥ c)", "relative_intensity": 0, "raman_active": true, "kinetic_energy": "O 85%", "motion": "bends Ge₂O₇ groups"}, {"frequency_cm-1": 298, "symmetry": "A2", "relative_intensity": null, "raman_active": false, "kinetic_energy": "O 61%, Ge 37%", "motion": "bends Ge₂O₇ groups"}, {"frequency_cm-1": 302, "symmetry": "B1", "relative_intensity": null, "raman_active": true, "kinetic_energy": "O 65%, Ge 33%", "motion": "bends Ge₂O₇ groups"}, {"frequency_cm-1": 307, "symmetry": "E (⊥ c)", "relative_intensity": 100, "raman_active": true, "kinetic_energy": "O 76%, Ge 23%", "motion": "bends Ge₂O₇ groups"}, {"frequency_cm-1": 360, "symmetry": "A1", "relative_intensity": null, "raman_active": true, "kinetic_energy": "O 65%, Ge 35%", "motion": "bends Ge₂O₇ groups"}, {"frequency_cm-1": 369, "symmetry": "B1", "relative_intensity": null, "raman_active": true, "kinetic_energy": "O 84%", "motion": "bends Ge₂O₇ groups"}, {"frequency_cm-1": 399, "symmetry": "E (⊥ c)", "relative_intensity": 1, "raman_active": true, "kinetic_energy": "O 88%", "motion": "bends Ge₂O₇ groups"}, {"frequency_cm-1": 401, "symmetry": "B2 (∥ c)", "relative_intensity": 6, "raman_active": true, "kinetic_energy": "O 92%", "motion": "bends Ge₂O₇ groups"}, {"frequency_cm-1": 411, "symmetry": "E (⊥ c)", "relative_intensity": 7, "raman_active": true, "kinetic_energy": "O 82%", "motion": "stretches Zn–O"}, {"frequency_cm-1": 430, "symmetry": "A2", "relative_intensity": null, "raman_active": false, "kinetic_energy": "O 98%", "motion": "bends Ge₂O₇ groups"}, {"frequency_cm-1": 443, "symmetry": "A1", "relative_intensity": null, "raman_active": true, "kinetic_energy": "O 83%, Ge 17%"}, {"frequency_cm-1": 451, "symmetry": "B2 (∥ c)", "relative_intensity": 14, "raman_active": true, "kinetic_energy": "O 73%, Ge 22%", "motion": "bends Ge₂O₇ groups"}, {"frequency_cm-1": 466, "symmetry": "E (⊥ c)", "relative_intensity": 0, "raman_active": true, "kinetic_energy": "O 81%", "motion": "bends Ge₂O₇ groups"}, {"frequency_cm-1": 485, "symmetry": "B2 (∥ c)", "relative_intensity": 30, "raman_active": true, "kinetic_energy": "O 73%, Ge 25%", "motion": "stretches Ge–O symmetrically"}, {"frequency_cm-1": 500, "symmetry": "A1", "relative_intensity": null, "raman_active": true, "kinetic_energy": "O 81%, Ge 19%"}, {"frequency_cm-1": 690, "symmetry": "E (⊥ c)", "relative_intensity": 81, "raman_active": true, "kinetic_energy": "O 91%", "motion": "stretches Ge–O"}, {"frequency_cm-1": 694, "symmetry": "E (⊥ c)", "relative_intensity": 41, "raman_active": true, "kinetic_energy": "O 82%, Ge 18%", "motion": "stretches Ge–O antisymmetrically"}, {"frequency_cm-1": 706, "symmetry": "B1", "relative_intensity": null, "raman_active": true, "kinetic_energy": "O 84%, Ge 16%", "motion": "stretches Ge–O antisymmetrically"}, {"frequency_cm-1": 755, "symmetry": "B2 (∥ c)", "relative_intensity": 2, "raman_active": true, "kinetic_energy": "O 92%", "motion": "stretches Ge–O"}, {"frequency_cm-1": 761, "symmetry": "E (⊥ c)", "relative_intensity": 0, "raman_active": true, "kinetic_energy": "O 81%, Ge 19%", "motion": "stretches Ge–O antisymmetrically"}, {"frequency_cm-1": 762, "symmetry": "A1", "relative_intensity": null, "raman_active": true, "kinetic_energy": "O 97%", "motion": "stretches Ge–O symmetrically"}, {"frequency_cm-1": 765, "symmetry": "B2 (∥ c)", "relative_intensity": 61, "raman_active": true, "kinetic_energy": "O 82%, Ge 18%", "motion": "stretches Ge–O antisymmetrically"}, {"frequency_cm-1": 769, "symmetry": "A2", "relative_intensity": null, "raman_active": false, "kinetic_energy": "O 84%, Ge 16%", "motion": "stretches Ge–O antisymmetrically"}, {"frequency_cm-1": 778, "symmetry": "A1", "relative_intensity": null, "raman_active": true, "kinetic_energy": "O 81%, Ge 19%", "motion": "stretches Ge–O antisymmetrically"}, {"frequency_cm-1": 837, "symmetry": "E (⊥ c)", "relative_intensity": 15, "raman_active": true, "kinetic_energy": "O 96%", "motion": "stretches Ge–O antisymmetrically"}]}, "structure": {"cell": {"a": 8.364, "c": 5.574}, "sites": [["Ba", "4e", 0.1652, 0.6652, 0.4924], ["Zn", "2a", 0, 0, 0], ["Ge", "4e", 0.3587, 0.8587, 0.0387], ["O", "2c", 0, 0.5, 0.8421], ["O", "4e", 0.3614, 0.8614, 0.7295], ["O", "8f", 0.0798, 0.183, 0.8134]], "relaxed_in": "r²SCAN", "starting_structure": "a calculated one from the Materials Project"}, "ground_state": {"method": "r²SCAN", "program": "dft", "energy_above_hull_meV_per_atom": 0, "magnetic_order": "none"}, "notes_on_the_results": {"notes": ["The second strongest line, at 690 cm⁻¹, is 81% as strong as the strongest, so a small error could make them change places.", "The Born charges, as means over directions and each element's atoms, are 2.65 for Ba, 2.10 for Zn, 3.01 for Ge and −1.92 for O. A line's dipole needn't follow from the mean Born charges, since their principal values run from 1.46 to 2.42 for Zn and from −3.09 to −1.41 for O."]}, "run_times": {"this_property": ["r²SCAN DFPT Γ-point phonons, permittivity and Born charges with their ground state (24 atoms, 24 k-points, further k-points of its own for the field's response): 79 s on 16 vCPUs (AMD EPYC)."]}}